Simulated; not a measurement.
{"formula": "Ca4MgS5", "space_group": "Immm", "property": "dielectric response", "method": {"name": "r²SCAN perturbation theory, at 0 K", "program": "dft", "known_error": "In our tests against measurements, in r²SCAN, electronic permittivities of main-group and closed-shell compounds were typically 4% too high (65 crystals)."}, "notes": ["The indices and the reflectance, at normal incidence, hold well below the gap and above the vibrations, and the polarisability is by Clausius and Mossotti's relation. A single permittivity is a mean over directions, and the single index and the reflectance follow from the mean electronic permittivity. The principal indices are listed lowest first, and the birefringence is their spread.", "Tensors have x along a and y in the plane of a and b, and a Born tensor is that of the atom at its site's listed position, with a row for each direction of the field. An element's sites are numbered in the structure's order.", "The listed frequencies are harmonic, at Γ and transverse, with each degenerate set given once. Stability away from Γ wasn't calculated.", "The remaining notes are on the crystal's structure and ground state.", "The gap in r²SCAN is typically 20 to 30% too narrow, by our tests."], "caution": "Some of these results are doubtful; see the notes after them.", "structure": {"cell": {"a": 3.95, "b": 5.636, "c": 19.79}, "sites": [["Ca", "4i", 0, 0, 0.1969], ["Ca", "4i", 0, 0, 0.4019], ["Mg", "2a", 0, 0, 0], ["S", "2d", 0.5, 0, 0.5], ["S", "4j", 0.5, 0, 0.0919], ["S", "4j", 0.5, 0, 0.2992]], "relaxed_in": "r²SCAN", "starting_structure": "a calculated one from the Alexandria database"}, "values": {"static_permittivity": null, "electronic_permittivity": 4.69, "ionic_permittivity": null, "refractive_index": 2.17, "principal_refractive_indices": [2.164, 2.164, 2.167], "birefringence": 0.003, "reflectance_below_the_gap": 0.136, "electronic_polarisability_Å3_per_formula_unit": 29.0, "static_permittivity_tensor": null, "electronic_permittivity_tensor": [[4.68, 0, 0], [0, 4.68, 0], [0, 0, 4.7]], "born_charges_e": [{"site": "Ca1", "mean": 2.34, "tensor": [[2.3, 0, 0], [0, 2.34, 0], [0, 0, 2.38]]}, {"site": "Ca2", "mean": 2.31, "tensor": [[2.32, 0, 0], [0, 2.28, 0], [0, 0, 2.34]]}, {"site": "Mg", "mean": 2.39, "tensor": [[2.46, 0, 0], [0, 2.43, 0], [0, 0, 2.27]]}, {"site": "S1", "mean": -2.36, "tensor": [[-2.36, 0, 0], [0, -2.39, 0], [0, 0, -2.32]]}, {"site": "S2", "mean": -2.34, "tensor": [[-2.38, 0, 0], [0, -2.3, 0], [0, 0, -2.34]]}, {"site": "S3", "mean": -2.33, "tensor": [[-2.29, 0, 0], [0, -2.34, 0], [0, 0, -2.36]]}], "infrared_active_frequencies_cm-1": [41, 124, 134, 142, 173, 185, 197, 197, 219, 221, 249, 268, 269, 273, 328], "permittivity_that_each_adds": null, "other_optical_frequencies_cm-1": [113, 125, 148, 171, 181, 189, 201, 232, 256, 259, 270, 309], "highest_polar_longitudinal_frequency_cm-1": 367}, "ground_state": {"method": "r²SCAN", "program": "dft", "energy_above_hull_meV_per_atom": 28, "magnetic_order": "none"}, "notes_on_the_results": {"notes": ["The static permittivity is too unsure to count as a result. It rests on a polar vibration so soft, at 41 cm⁻¹, that a small error in the forces would change it by more than a fifth. As calculated, the static permittivity would be 12.1 along a, 70.5 along b and 11.7 along c, with a mean of 31.4. The polar vibrations' mean frequency, weighted by what each adds and taken over inverse squares, is only roughly 47 cm⁻¹.", "The lowest optical vibration's kinetic energy is 73% Mg and 27% S, and the highest one's 58% S, 23% Ca and 18% Mg.", "The structure's symmetry forbids piezoelectricity."]}, "run_times": {"this_property": ["r²SCAN DFPT Γ-point phonons, permittivity and Born charges with their ground state (10 atoms, 40 k-points, further k-points of its own for the field's response): 26 s on 16 vCPUs (AMD EPYC).", "r²SCAN DFPT Γ-point phonons with their ground state (10 atoms, 160 k-points): 26 s on 16 vCPUs (AMD EPYC).", "Together these used 14 vCPU-minutes."]}}